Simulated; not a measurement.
{"material": "amorphous SiO₂/largely crystalline HfO₂ with an oxide layer of 50% Be and 50% Zr", "family": "dipole layers between amorphous silica and largely crystalline hafnia", "design": {"dopant": "Zr", "codopant": "Be", "share": 50}, "added_cations_1e14_per_cm2": {"Be": 3.63, "Zr": 3.63}, "method": "Learned potentials made this structure. NEP89 quenched the two films, and PET-MAD relaxed them, and then, with every mass set to 25 u, melted the middle of the stack at 5000 K, held it at 3200 K for 4.5 ps, cooled it to 1400 K in 9 ps and then to 100 K, and relaxed it. r²SCAN at 500 eV (PAW, Γ point, dipole correction) then relaxed it for up to 12 steps, towards 0.12 eV/Å. Atoms tagged 0 stayed where the potentials put them, and those tagged 2 moved as one body. The undoped stacks' and crystalline oxides' values were calculated beforehand in the DFT code, with the same PAW files. A threshold shift is the vacuum step of a blank, which is the same stack with a layer of HfO₂, less this stack's.", "check_against_measurements": "This method missed its check: for six elements, differences between mean shifts were 0.32 V off, where 0.25 was allowed and predicting no change gives 0.44. That supports a large change's direction, and not its size. The other quantities are unchecked. No measured shift was compared for Be. No measured shift was compared for Zr.", "limits": "There is no silicon channel, gate metal or fixed charge, and the layer was put at the interface by hand. The potentials have no explicit long-range electrostatics. PET-MAD's energies favour large dipoles more than r²SCAN's do, so it probably exaggerates differences between layers. The slab's free faces can set its gap. The melt's height is fixed by an assumed volume for each oxide, which the added thickness mostly repeats.", "note": "This is one small glass. Its step scatters from glass to glass by 0.6 to 1.2 V, depending on the layer, so only the mean of many is a prediction. A state's shares are as the DFT code divides it among the atoms, and another division would give other shares.", "zero_of_the_shifts": "The blank only adds HfO₂ to HfO₂, which should shift nothing, yet its vacuum step lies 0.26 ± 0.05 V from that of the stack with no layer, for an unknown cause. So the zero of these shifts is unsure by about that much, and those from the blank were mostly more negative than the measured ones.", "threshold_shift_of_all_cells_V": {"mean": 0.034, "standard_error": 0.067, "cells": 128, "mean_from_the_stack_with_no_layer": 0.299}, "r2SCAN": {"vacuum_step_hafnia_less_silica_eV": -1.679, "slab_gap_eV": 3.999, "highest_filled_state_shares": {"Si": 0.0, "O": 0.94, "Hf": 0.05, "Be": 0.0, "Zr": 0.01}, "lowest_empty_state_shares": {"Si": 0.0, "O": 0.38, "Hf": 0.61, "Be": 0.0, "Zr": 0.0}, "threshold_shift_V": -0.233, "largest_force_left_eV_per_angstrom": 0.116, "dopants": {"Be": {"effective_coordination_number": 3.08, "oxygen_bond_angstrom": 1.57, "share_of_its_oxygens_on_Si": 0.58, "share_of_its_oxygens_on_Hf": 0.33}, "Zr": {"effective_coordination_number": 4.95, "oxygen_bond_angstrom": 2.062, "share_of_its_oxygens_on_Si": 0.44, "share_of_its_oxygens_on_Hf": 0.38}}, "Si_O_Si_bridges": 41, "oxygens_on_one_Si": 14, "O_O_bonds": 0}, "structure_from_the_learned_potentials": {"cell_angstrom": [10.5, 10.5, 28.0], "elements": "Si Si O O O O Si Si O Si Si Si O O Si O O O O O Si Si Si O Si Si O O Si Si O Si O O O O O Si Si O O O O O O O O O O O Si O Si O O O Si O O O Si O O O O O O O O Si Si O O O O O O O O Hf Hf O Hf Hf O O Hf O O Hf Hf O O O Hf O O O O O O O Hf O O Hf Hf Hf Hf O O Hf Hf O O O Hf Hf O O O O O O Hf O O Hf Hf O O O O Hf O O Hf O O O Hf O Hf O O O Be Be O O O Be O Zr Be Zr Zr O Zr O O O O O", "tags": "01010001011101111101010101100000111011110001101110110101101000011001101012222211222222211221121212121111111222211221222111212212121221111122111111111111111111111111", "positions_angstrom": [[0.085, 1.847, 6.079], [1.055, 8.225, 9.178], [5.733, 1.923, 8.742], [3.196, 1.055, 10.802], [9.48, 2.924, 5.448], [9.494, 8.159, 6.019], [8.336, 3.964, 6.075], [4.422, 6.563, 13.178], [6.788, 7.422, 5.789], [3.007, 2.646, 10.901], [6.933, 1.787, 9.828], [3.413, 8.871, 14.622], [6.843, 3.628, 5.5], [2.971, 6.583, 12.42], [5.831, 7.311, 10.574], [1.418, 2.8, 11.264], [9.62, 8.615, 14.738], [7.85, 10.097, 13.359], [8.656, 5.58, 5.97], [0.79, 10.286, 13.257], [0.212, 9.227, 6.37], [0.229, 3.893, 11.19], [4.4, 2.756, 8.347], [9.825, 3.79, 12.556], [8.275, 7.118, 6.451], [8.582, 7.116, 9.596], [1.598, 9.031, 10.466], [4.267, 8.167, 5.008], [3.259, 9.254, 5.758], [3.869, 7.798, 8.126], [1.657, 8.867, 5.647], [5.261, 3.991, 5.761], [7.889, 2.101, 12.729], [8.456, 5.583, 10.112], [3.645, 9.472, 13.1], [4.216, 2.88, 5.136], [5.381, 7.383, 12.143], [6.97, 0.774, 12.648], [7.164, 4.834, 10.762], [3.496, 3.348, 9.53], [1.594, 2.156, 5.53], [10.28, 0.24, 5.883], [2.362, 7.375, 8.554], [4.801, 7.953, 9.485], [4.931, 2.988, 15.401], [8.092, 7.309, 8.071], [8.373, 1.528, 9.112], [3.832, 3.334, 12.071], [7.027, 3.312, 10.351], [3.715, 9.208, 7.328], [8.282, 3.591, 13.072], [7.375, 7.889, 10.428], [5.203, 6.975, 5.687], [5.88, 5.695, 10.306], [8.313, 3.641, 7.655], [7.007, 8.079, 14.828], [8.048, 9.289, 14.767], [0.012, 2.103, 7.681], [10.169, 7.472, 9.688], [4.516, 6.73, 7.127], [3.172, 1.799, 5.807], [5.078, 5.465, 5.061], [3.427, 1.845, 7.418], [0.885, 5.378, 11.384], [9.98, 3.552, 9.8], [3.462, 0.288, 5.251], [4.916, 3.97, 7.373], [5.605, 0.969, 13.412], [6.718, 0.687, 11.004], [9.313, 2.744, 8.549], [1.505, 6.015, 12.752], [0.502, 9.185, 7.989], [0.41, 9.517, 19.107], [4.36, 4.315, 21.18], [1.884, 2.559, 22.937], [4.693, 6.064, 22.991], [9.943, 2.557, 22.992], [1.884, 6.062, 22.938], [1.86, 9.019, 15.039], [9.61, 6.046, 17.511], [3.25, 9.561, 21.464], [7.133, 9.563, 22.936], [5.838, 7.81, 22.566], [0.586, 4.307, 22.567], [4.36, 0.812, 21.18], [1.833, 7.812, 20.979], [0.586, 7.808, 22.566], [3.092, 7.869, 17.422], [5.68, 5.977, 16.1], [0.589, 0.808, 22.567], [8.501, 9.56, 21.464], [0.591, 7.216, 13.395], [5.764, 6.118, 18.99], [9.613, 0.809, 21.179], [3.914, 2.6, 17.25], [7.083, 7.808, 20.979], [0.36, 0.379, 16.949], [1.884, 9.56, 22.937], [8.267, 9.706, 19.089], [7.134, 6.063, 22.939], [2.195, 2.868, 15.669], [2.984, 9.638, 19.286], [7.06, 4.408, 18.912], [4.812, 5.108, 13.74], [7.809, 2.509, 19.27], [1.614, 7.801, 18.861], [1.589, 4.225, 18.844], [3.249, 6.064, 21.464], [5.836, 0.81, 22.567], [4.692, 9.56, 22.991], [7.131, 2.56, 22.936], [4.288, 9.714, 17.667], [9.596, 9.362, 17.426], [9.944, 6.058, 22.989], [1.833, 4.311, 20.981], [0.314, 7.749, 17.248], [8.5, 2.558, 21.465], [8.5, 6.059, 21.464], [4.69, 2.564, 22.992], [5.366, 1.063, 17.695], [2.828, 0.796, 17.186], [0.511, 6.002, 19.045], [9.61, 4.306, 21.18], [8.001, 4.666, 17.159], [3.25, 2.563, 21.464], [7.083, 0.81, 20.98], [0.589, 2.501, 19.062], [5.835, 4.312, 22.568], [6.502, 4.262, 15.776], [7.08, 4.312, 20.981], [8.311, 6.04, 19.35], [1.833, 0.813, 20.979], [9.611, 7.81, 21.177], [6.9, 7.83, 18.827], [8.29, 7.669, 17.405], [3.026, 6.133, 19.372], [6.901, 0.712, 18.931], [10.41, 2.09, 14.773], [4.362, 7.812, 21.178], [9.943, 9.558, 22.991], [1.46, 0.768, 18.798], [0.314, 4.317, 17.165], [4.237, 6.217, 17.679], [5.717, 9.537, 19.198], [5.58, 8.113, 17.196], [3.014, 1.327, 13.832], [6.025, 7.499, 15.789], [9.998, 7.092, 14.54], [8.169, 3.863, 14.655], [3.111, 4.55, 17.366], [5.656, 3.729, 17.666], [4.337, 0.414, 13.944], [9.851, 5.88, 15.391], [2.235, 10.236, 11.885], [0.593, 8.896, 14.009], [3.51, 3.424, 14.0], [0.274, 3.959, 15.224], [7.403, 4.765, 12.366], [1.397, 0.911, 15.203], [4.297, 9.937, 15.463], [1.73, 4.792, 13.874], [8.145, 10.154, 16.159], [4.163, 7.431, 14.584], [3.155, 2.605, 19.199]]}, "structure_after_r2SCAN": {"cell_angstrom": [10.5, 10.5, 28.0], "elements": "Si Si O O O O Si Si O Si Si Si O O Si O O O O O Si Si Si O Si Si O O Si Si O Si O O O O O Si Si O O O O O O O O O O O Si O Si O O O Si O O O Si O O O O O O O O Si Si O O O O O O O O Hf Hf O Hf Hf O O Hf O O Hf Hf O O O Hf O O O O O O O Hf O O Hf Hf Hf Hf O O Hf Hf O O O Hf Hf O O O O O O Hf O O Hf Hf O O O O Hf O O Hf O O O Hf O Hf O O O Be Be O O O Be O Zr Be Zr Zr O Zr O O O O O", "tags": "01010001011101111101010101100000111011110001101110110101101000011001101012222211222222211221121212121111111222211221222111212212121221111122111111111111111111111111", "positions_angstrom": [[0.085, 1.847, 6.079], [1.064, 8.229, 9.169], [5.733, 1.923, 8.742], [3.24, 1.156, 10.734], [9.48, 2.924, 5.448], [9.494, 8.159, 6.019], [8.336, 3.964, 6.075], [4.425, 6.692, 13.103], [6.788, 7.422, 5.789], [3.048, 2.746, 10.871], [6.935, 1.842, 9.814], [3.409, 8.998, 14.554], [6.843, 3.628, 5.5], [3.05, 6.631, 12.214], [5.853, 7.392, 10.56], [1.472, 2.917, 11.276], [9.729, 8.769, 14.617], [7.997, 10.209, 13.214], [8.656, 5.58, 5.97], [0.848, 10.471, 13.151], [0.212, 9.227, 6.37], [0.268, 3.99, 11.128], [4.4, 2.756, 8.347], [9.867, 3.939, 12.497], [8.275, 7.118, 6.451], [8.594, 7.15, 9.591], [1.621, 9.058, 10.436], [4.267, 8.167, 5.008], [3.259, 9.254, 5.758], [3.869, 7.798, 8.126], [1.657, 8.867, 5.647], [5.261, 3.991, 5.761], [7.967, 2.199, 12.651], [8.46, 5.623, 10.124], [3.654, 9.587, 13.028], [4.216, 2.88, 5.136], [5.426, 7.531, 12.13], [7.044, 0.873, 12.6], [7.149, 4.89, 10.752], [3.499, 3.429, 9.486], [1.594, 2.156, 5.53], [10.28, 0.24, 5.883], [2.362, 7.375, 8.554], [4.812, 8.004, 9.467], [5.018, 3.174, 15.296], [8.092, 7.309, 8.071], [8.384, 1.544, 9.136], [3.932, 3.414, 12.01], [7.009, 3.38, 10.301], [3.715, 9.208, 7.328], [8.347, 3.68, 13.027], [7.4, 7.948, 10.41], [5.203, 6.975, 5.687], [5.876, 5.773, 10.321], [8.313, 3.641, 7.655], [7.124, 8.267, 14.714], [8.178, 9.459, 14.643], [0.012, 2.103, 7.681], [10.179, 7.496, 9.687], [4.516, 6.73, 7.127], [3.172, 1.799, 5.807], [5.078, 5.465, 5.061], [3.427, 1.845, 7.418], [0.912, 5.484, 11.26], [10.004, 3.575, 9.774], [3.462, 0.288, 5.251], [4.916, 3.97, 7.373], [5.726, 1.039, 13.442], [6.708, 0.76, 10.993], [9.313, 2.744, 8.549], [1.569, 6.145, 12.6], [0.502, 9.185, 7.989], [0.542, 9.744, 18.981], [4.51, 4.576, 21.034], [2.034, 2.82, 22.792], [4.843, 6.325, 22.846], [10.092, 2.818, 22.847], [2.034, 6.323, 22.793], [1.872, 9.248, 14.983], [9.726, 6.274, 17.379], [3.4, 9.822, 21.319], [7.282, 9.824, 22.791], [5.988, 8.071, 22.421], [0.736, 4.568, 22.422], [4.51, 1.073, 21.035], [1.982, 8.073, 20.833], [0.735, 8.069, 22.42], [3.21, 8.118, 17.286], [5.83, 6.212, 15.972], [0.738, 1.068, 22.422], [8.651, 9.821, 21.319], [0.704, 7.382, 13.244], [5.891, 6.361, 18.838], [9.762, 1.07, 21.034], [4.025, 2.823, 17.124], [7.233, 8.069, 20.834], [0.454, 0.636, 16.855], [2.034, 9.821, 22.792], [8.412, 9.954, 18.95], [7.284, 6.324, 22.793], [2.253, 3.08, 15.576], [3.122, 9.892, 19.157], [7.18, 4.655, 18.763], [4.861, 5.253, 13.683], [7.939, 2.76, 19.128], [1.737, 8.035, 18.724], [1.718, 4.473, 18.702], [3.399, 6.325, 21.319], [5.985, 1.071, 22.421], [4.842, 9.822, 22.846], [7.28, 2.821, 22.791], [4.418, 9.957, 17.546], [9.722, 9.589, 17.294], [10.093, 6.319, 22.844], [1.982, 4.572, 20.836], [0.421, 7.974, 17.123], [8.649, 2.819, 21.32], [8.65, 6.32, 21.319], [4.84, 2.825, 22.847], [5.487, 1.306, 17.567], [2.953, 1.011, 17.061], [0.641, 6.244, 18.92], [9.76, 4.567, 21.035], [8.094, 4.928, 17.016], [3.4, 2.824, 21.319], [7.232, 1.071, 20.835], [0.73, 2.748, 18.93], [5.985, 4.573, 22.422], [6.578, 4.464, 15.642], [7.23, 4.573, 20.836], [8.448, 6.288, 19.208], [1.983, 1.074, 20.834], [9.761, 8.07, 21.032], [7.031, 8.07, 18.711], [8.386, 7.9, 17.254], [3.17, 6.389, 19.223], [7.045, 0.958, 18.782], [10.499, 2.271, 14.632], [4.511, 8.073, 21.032], [10.092, 9.819, 22.846], [1.589, 1.005, 18.673], [0.413, 4.555, 17.052], [4.356, 6.462, 17.524], [5.864, 9.793, 19.076], [5.717, 8.346, 17.099], [3.133, 1.48, 13.81], [6.326, 7.683, 15.811], [10.113, 7.259, 14.378], [8.275, 3.955, 14.612], [3.234, 4.793, 17.22], [5.766, 3.961, 17.54], [4.416, 0.53, 13.914], [9.934, 6.069, 15.246], [2.268, 10.326, 11.78], [0.657, 9.11, 13.919], [3.57, 3.587, 13.919], [0.335, 4.142, 15.114], [7.387, 4.809, 12.359], [1.48, 1.107, 15.092], [4.36, 10.04, 15.361], [1.774, 4.942, 13.739], [8.285, 10.369, 16.005], [3.986, 7.495, 14.491], [3.288, 2.859, 19.072]]}, "run_times": ["melt and quench of 2 cells with the learned potential PET-MAD, 64 runs (164 atoms): 2,131 to 5,766 s each on 4 vCPUs (AMD EPYC, Intel Xeon).", "r²SCAN relaxation, 128 runs (164 atoms): 101 to 643 s each on 16 vCPUs (AMD EPYC, Intel Xeon).", "HSE06 single point, 4 runs (164 atoms): 531 to 794 s each on 16 vCPUs (AMD EPYC, Intel Xeon)."]}